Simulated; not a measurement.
{"formula": "K2UGeO6", "space_group": "P4_2/m", "property": "effective masses", "method": {"name": "r²SCAN without spin–orbit coupling or phonons, as the bare bands' conductivity masses, averaged over each edge's carriers at 300 K", "program": "The DFT code and BoltzTraP2 26.3.1"}, "notes": ["A carrier's mass is the harmonic mean over directions.", "The distance to the next band is the least at one k-point, among the states within 0.1 eV of the edge.", "A density-of-states mass gives the effective density of states at 300 K, and can lie under the conductivity mass where a band isn't parabolic.", "Values are capped at 50 mₑ. A heavier mass is only rough, and the interpolation's noise can make it far too light.", "In reality an actinide's 5f bands are much changed by spin–orbit coupling and by correlation, which are left out, so the figures for any edge that is made of them are only a rough guide.", "The remaining notes are on the crystal's structure and ground state.", "Where empty 5f levels set the gap, that in r²SCAN can be far narrower than a hybrid functional's, and we haven't tested it against measurement.", "With spin–orbit coupling a gap in r²SCAN is usually too narrow, so it needn't be nearer the real one than the gap without."], "caution": "Some of these results are doubtful; see the notes after them.", "values": {"electron_mass_mₑ": "over 50", "electron_masses_by_direction_mₑ": {"in the ab plane": "over 50", "along c": "over 50"}, "electron_density_of_states_mass_mₑ": 43, "effective_density_of_conduction_states_at_300_K_per_cm3": 7e+21, "conduction_bottom_at": "M", "distance_to_the_next_conduction_band_eV": 0.0, "hole_mass_mₑ": 4.5, "hole_masses_by_direction_mₑ": {"in the ab plane": 3.5, "along c": 11}, "hole_density_of_states_mass_mₑ": 6.4, "effective_density_of_valence_states_at_300_K_per_cm3": 4e+20, "valence_top_at": "Z", "distance_to_the_next_valence_band_eV": 0.0}, "structure": {"cell": {"a": 5.772, "c": 9.747}, "sites": [["K", "2c", 0, 0.5, 0], ["K", "2e", 0, 0, 0.25], ["U", "2d", 0, 0.5, 0.5], ["Ge", "2f", 0.5, 0.5, 0.25], ["O", "4j", 0.2056, 0.1197, 0], ["O", "8k", 0.2657, 0.3852, 0.3447]], "relaxed_in": "r²SCAN", "starting_structure": "a calculated one from the Open Quantum Materials Database"}, "ground_state": {"method": "r²SCAN", "program": "dft", "energy_above_hull_meV_per_atom": 0, "magnetic_order": "none"}, "notes_on_the_results": {"notes": ["Electrons, whose edge lies at M: 490 mₑ in the ab plane and 1100 along c, with a harmonic mean of 600. Their density-of-states mass, with all bands and valleys, is 42.8 mₑ. At the edge's own wavevector, the next band lies 0.01 eV higher. Among the states within 0.1 eV of the edge, that vertical distance falls to zero.", "Two bands meet at the valence top.", "With spin–orbit coupling the conduction bottom is at R, so the electrons' masses may differ from these.", "With spin–orbit coupling the valence top is at Γ, so the holes' masses may differ from these."], "on_the_method": {"known_error": "We have no test on bands as narrow as its electrons' and holes', whose masses depend strongly on the functional, and whose real carriers often hop as small polarons."}}, "run_times": {"this_property": ["r²SCAN single point with band energies, 5 runs (20 atoms, 36 k-points): from 8 s (bands at 28 k-points) to 29 s (bands at 320 k-points) on 16 vCPUs (AMD EPYC), summing to 94 s.", "BoltzTraP2, band interpolation and Boltzmann transport (20 atoms, 9 bands, 205 irreducible k-points): 5 s on 4 vCPUs (AMD EPYC).", "Together these used 25 vCPU-minutes."]}}